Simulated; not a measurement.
{"material": "amorphous C₅₃H₄₇ at 1.506 g/cm³", "family": "covalent amorphous films", "design": {"base": "C", "second": "H", "second_percent": 47, "third": null, "third_percent": 0, "fourth": null, "fourth_percent": 0, "packing": 65}, "nominal_atomic_percent": {"C": 53.0, "H": 47.0}, "method": "One cell of this glass, which learned potentials quenched from the melt and DFT then relaxed. One cell's values scatter about the glass's. Springs hindered gas molecules from forming while it was hot, and where there is Si they also hinder any O from bonding to C or H. The density is an input. So fast a quench leaves far more dangling bonds than a real film has, and the composition may really crystallise or unmix. VASP then calculated the cells in r²SCAN+rVV10 at one k-point, without spin. A cell counts as relaxed if no force is over 0.15 eV/Å. A learned potential proposes how the ions follow a strain or a field, and directions in which it slides are pinned. That can leave one cell's modulus a fifth too high. The moduli are Voigt's averages, an upper bound. Neighbours are counted within 0.4 Å of the sum of their covalent radii but not across four-membered rings, and their means are over the atoms other than hydrogen. The mean bond length averages each kind of bond's median, and leaves out bonds to hydrogen. The formation energy is from the elements' crystals and molecules, whose runs had their own cutoff and k-meshes, with no correction. The electrons' responses are plain r²SCAN's. The spectrum is of independent electrons on a finer mesh, with the empty bands raised by HSE06's shift. The index is at 633 nm, from ε∞ in a finite field, with that spectrum's dispersion. A defect's absorption can pull a cell's index below √ε∞.", "check_against_measurements": {"summary": "Against measurements on deposited films, at their measured densities, this method's mean error, and its root-mean-square error in a change, were: Young's modulus 15% high and 31% (9 cases, and 4 with no value); index 31% high and 76% (10 cases, and 7 with no value); dielectric constant κ 4% low and 23% (13 cases, and 1 with no value). Over amorphous materials of all sorts, they were 1% high and 2% for 50 bond lengths, and 1% high and 13% for 53 coordination numbers. The index did no better than predicting no change. No formation energy or thermal conductivity was compared.", "properties": {"Young's modulus": {"bar": "missed, with an error in a change of 31%, against a bar of 22% and 143% for predicting no change", "least_change_taken_as_resolved": "37%"}, "dielectric constant κ": {"bar": "missed, with an error in a change of 23%, against a bar of 15% and 40% for predicting no change", "least_change_taken_as_resolved": "27%"}, "mean bond length": {"bar": "missed, with an error in a change of 2.7% among films, against a bar of 2% and 22% for predicting no change", "least_change_taken_as_resolved": "4%"}, "mean coordination number": {"bar": "missed, with an error in a change of 13% (15% among films), against a bar of 10% and 69% for predicting no change", "least_change_taken_as_resolved": "17%"}}, "failed": {"refractive index": "an error in a change of 76%, against a bar of 3.5% and 18% for predicting no change"}}, "atoms_in_the_cell": {"C": 79, "H": 70}, "density_g_per_cm3": 1.506, "youngs_modulus_gpa": 56.046, "mean_coordination": 3.418, "mean_bond_length_angstrom": 1.487, "formation_energy_ev_per_atom": 0.091, "pressure_gpa": 1.831, "bulk_modulus_gpa": 47.359, "shear_modulus_gpa": 21.51, "hse06_gap_between_levels_at_gamma_ev": 0.126, "failures": ["It gave no response to a field. Its gap in r²SCAN is under 0.25 eV, which is too narrow for a finite field."], "structure_from_the_learned_potential": {"cubic_cell_side_angstrom": 10.397, "positions_angstrom": {"C": [[1.89, 9.052, 8.217], [5.502, 2.993, 8.548], [5.684, 5.777, 0.794], [2.838, 10.224, 8.311], [7.183, 4.474, 4.471], [0.482, 10.22, 9.78], [6.206, 1.928, 8.099], [7.46, 10.282, 8.952], [9.635, 1.955, 5.472], [2.348, 4.311, 9.249], [2.042, 5.27, 0.962], [9.547, 7.546, 4.034], [8.008, 6.166, 0.198], [1.273, 2.089, 2.926], [7.894, 7.406, 0.893], [2.325, 5.616, 9.901], [2.378, 8.165, 7.204], [5.572, 9.008, 5.385], [0.06, 6.99, 3.003], [3.167, 7.334, 1.396], [6.478, 9.344, 1.505], [8.358, 5.087, 3.985], [3.921, 7.438, 4.571], [6.67, 8.037, 1.056], [5.544, 2.638, 4.455], [8.398, 0.537, 9.649], [4.062, 9.387, 0.8], [1.844, 6.398, 5.545], [6.63, 3.31, 3.854], [2.155, 2.199, 4.188], [2.701, 2.036, 9.356], [4.09, 9.692, 7.624], [2.098, 3.764, 1.193], [5.113, 2.971, 5.705], [2.269, 3.238, 10.066], [6.073, 9.876, 6.322], [6.889, 6.143, 6.268], [7.65, 8.853, 8.574], [6.94, 5.339, 0.155], [5.275, 10.103, 1.443], [5.609, 4.098, 6.39], [6.122, 0.546, 8.594], [6.544, 1.9, 1.626], [9.511, 10.296, 0.047], [1.379, 7.747, 2.831], [5.5, 7.276, 0.513], [9.313, 10.045, 4.694], [8.025, 6.906, 5.773], [10.228, 1.668, 6.843], [2.683, 0.838, 4.622], [2.123, 6.383, 3.207], [9.252, 5.891, 9.799], [2.548, 9.628, 1.228], [2.783, 6.686, 4.516], [6.506, 5.004, 5.67], [0.733, 9.054, 8.903], [4.247, 7.915, 0.932], [7.205, 2.833, 2.654], [2.635, 0.712, 9.536], [5.478, 4.184, 7.767], [8.392, 6.594, 4.337], [1.042, 3.429, 2.256], [5.299, 1.061, 1.71], [9.053, 8.966, 3.693], [9.411, 4.489, 9.248], [9.169, 4.302, 3.074], [9.846, 0.854, 4.457], [8.456, 3.305, 2.344], [1.656, 7.073, 6.726], [5.384, 10.172, 7.514], [0.837, 5.433, 5.02], [1.781, 0.171, 0.238], [0.201, 4.434, 2.832], [1.963, 8.209, 1.487], [0.76, 5.687, 3.485], [0.078, 1.132, 3.118], [3.647, 8.648, 6.765], [4.389, 8.282, 5.613], [2.906, 6.014, 1.969]], "H": [[1.606, 2.646, 5.012], [5.732, 5.621, 1.882], [9.617, 0.495, 0.948], [7.019, 10.368, 6.139], [8.899, 6.731, 6.423], [4.487, 7.521, 3.647], [1.943, 1.568, 2.246], [10.128, 6.182, 10.378], [9.959, 2.448, 7.554], [7.543, 6.943, 3.729], [1.004, 5.55, 1.134], [6.098, 8.846, 4.452], [2.573, 4.215, 8.192], [8.3, 8.344, 9.27], [5.515, 0.542, 9.503], [1.874, 0.133, 4.82], [8.797, 7.918, 1.177], [10.296, 4.431, 8.618], [4.388, 2.352, 6.211], [8.548, 4.204, 8.642], [7.97, 8.92, 3.553], [8.954, 2.931, 1.456], [10.01, 2.901, 5.092], [0.477, 0.697, 9.12], [6.403, 6.462, 7.179], [9.206, 9.308, 0.368], [1.514, 8.498, 3.612], [1.258, 7.97, 0.679], [8.281, 1.61, 9.775], [10.281, 5.467, 5.542], [9.45, 9.252, 2.72], [2.577, 10.141, 2.188], [8.881, 9.884, 5.678], [5.155, 1.757, 3.962], [3.792, 5.438, 2.215], [7.839, 7.975, 5.848], [1.594, 6.316, 9.49], [8.114, 8.795, 7.589], [3.065, 3.479, 1.639], [3.097, 2.315, 8.383], [10.15, 7.641, 4.941], [2.986, 2.874, 3.977], [9.228, 6.583, 8.948], [4.354, 1.595, 1.664], [2.491, 0.483, 7.487], [3.285, 6.114, 9.743], [6.341, 2.588, 0.793], [0.4, 0.168, 2.722], [3.339, 0.397, 3.869], [0.919, 1.61, 6.804], [1.222, 4.42, 5.147], [4.844, 5.193, 0.422], [4.163, 9.652, 10.141], [6.813, 2.066, 7.213], [6.989, 4.389, 10.042], [5.553, 5.129, 8.286], [7.342, 1.269, 1.245], [9.94, 6.788, 2.069], [1.456, 1.038, 0.799], [3.276, 0.906, 5.531], [8.556, 2.103, 5.583], [10.395, 8.271, 8.791], [5.551, 7.38, 9.812], [5.029, 2.965, 9.522], [7.351, 9.865, 1.866], [6.714, 8.302, 8.516], [9.538, 3.756, 10.045], [0.767, 6.807, 7.294], [9.864, 0.719, 7.237], [9.675, 1.463, 2.461]]}}, "structure_relaxed_by_dft": {"cubic_cell_side_angstrom": 10.397, "positions_angstrom": {"C": [[1.924, 9.089, 8.207], [5.478, 2.991, 8.607], [5.623, 5.757, 0.704], [2.853, 10.274, 8.308], [7.199, 4.434, 4.524], [0.484, 10.223, 9.788], [6.256, 1.965, 8.187], [7.465, 10.246, 8.97], [9.649, 1.954, 5.5], [2.266, 4.356, 9.27], [2.058, 5.314, 0.991], [9.555, 7.542, 4.094], [7.979, 6.08, 0.164], [1.218, 2.064, 2.902], [7.87, 7.329, 0.857], [2.247, 5.666, 9.912], [2.422, 8.202, 7.202], [5.577, 9.14, 5.348], [0.086, 7.027, 3.051], [3.177, 7.385, 1.382], [6.481, 9.295, 1.446], [8.379, 5.054, 4.062], [3.991, 7.465, 4.574], [6.654, 7.996, 0.969], [5.551, 2.582, 4.501], [8.405, 0.458, 9.703], [4.071, 9.42, 0.733], [1.882, 6.441, 5.546], [6.661, 3.262, 3.904], [2.118, 2.187, 4.159], [2.679, 2.085, 9.362], [4.116, 9.746, 7.627], [2.139, 3.802, 1.22], [5.13, 2.905, 5.747], [2.248, 3.282, 10.096], [6.073, 10.012, 6.298], [6.802, 6.17, 6.244], [7.62, 8.835, 8.513], [6.888, 5.284, 0.084], [5.298, 10.101, 1.388], [5.618, 4.057, 6.441], [6.153, 0.558, 8.633], [6.652, 1.836, 1.679], [9.512, 10.169, 0.057], [1.41, 7.802, 2.869], [5.473, 7.257, 0.41], [9.272, 10.046, 4.731], [7.953, 6.931, 5.77], [10.306, 1.655, 6.844], [2.654, 0.834, 4.62], [2.166, 6.43, 3.215], [9.279, 5.681, 9.93], [2.567, 9.675, 1.208], [2.84, 6.729, 4.518], [6.473, 4.989, 5.695], [0.759, 9.078, 8.884], [4.237, 7.939, 0.839], [7.238, 2.813, 2.704], [2.621, 0.76, 9.533], [5.46, 4.176, 7.807], [8.399, 6.571, 4.369], [1.029, 3.44, 2.262], [5.354, 1.054, 1.682], [9.028, 8.95, 3.746], [9.206, 4.526, 8.939], [9.204, 4.282, 3.152], [9.812, 0.85, 4.472], [8.498, 3.315, 2.393], [1.693, 7.107, 6.726], [5.409, 10.246, 7.515], [0.887, 5.454, 5.017], [1.772, 0.203, 0.227], [0.237, 4.45, 2.858], [1.979, 8.262, 1.507], [0.798, 5.728, 3.483], [0.043, 1.087, 3.118], [3.694, 8.699, 6.761], [4.439, 8.357, 5.602], [2.94, 6.066, 1.97]], "H": [[1.567, 2.65, 4.977], [5.681, 5.602, 1.796], [9.575, 0.248, 1.034], [7.008, 0.133, 6.115], [8.787, 6.795, 6.488], [4.572, 7.528, 3.654], [1.886, 1.55, 2.213], [9.992, 5.423, 0.322], [10.014, 2.388, 7.599], [7.587, 6.893, 3.69], [1.031, 5.599, 1.213], [6.084, 9.024, 4.395], [2.451, 4.259, 8.203], [8.322, 8.279, 9.129], [5.533, 0.531, 9.536], [1.844, 0.132, 4.842], [8.769, 7.819, 1.196], [10.164, 4.412, 8.426], [4.396, 2.294, 6.258], [8.42, 4.675, 8.189], [7.943, 8.881, 3.601], [8.994, 2.965, 1.491], [10.008, 2.903, 5.101], [0.418, 0.719, 9.154], [6.315, 6.505, 7.154], [9.238, 9.132, 0.228], [1.552, 8.561, 3.645], [1.254, 8.006, 0.713], [8.288, 1.526, 9.889], [10.335, 5.468, 5.554], [9.416, 9.235, 2.765], [2.625, 10.217, 2.156], [8.858, 9.884, 5.726], [5.127, 1.733, 3.976], [3.833, 5.503, 2.22], [7.748, 8.003, 5.779], [1.468, 6.343, 9.544], [8.0, 8.831, 7.489], [3.12, 3.537, 1.656], [3.075, 2.38, 8.39], [10.138, 7.644, 5.017], [2.954, 2.86, 3.935], [9.699, 6.561, 9.424], [4.429, 1.63, 1.619], [2.502, 0.53, 7.487], [3.187, 6.19, 9.693], [6.596, 2.448, 0.76], [0.404, 0.113, 2.774], [3.312, 0.375, 3.875], [1.001, 1.669, 6.766], [1.3, 4.445, 5.131], [4.77, 5.182, 0.333], [4.158, 9.714, 10.079], [6.91, 2.138, 7.334], [6.939, 4.311, 10.013], [5.584, 5.134, 8.305], [7.455, 1.135, 1.456], [9.964, 6.858, 2.106], [1.422, 1.071, 0.782], [3.249, 0.935, 5.529], [8.573, 2.107, 5.66], [0.024, 8.29, 8.755], [5.517, 7.352, 9.702], [4.945, 2.92, 9.554], [7.373, 9.775, 1.827], [6.675, 8.291, 8.495], [9.004, 3.577, 9.449], [0.801, 6.841, 7.294], [10.011, 0.668, 7.205], [9.646, 1.37, 2.43]]}}, "run_times": ["melt and quenches on learned NEPs in LAMMPS, and an anneal on PET-MAD-S 1.6, 6 runs (149 atoms): 5,013 to 8,362 s each on 4 vCPUs (AMD EPYC, Intel Xeon).", "r²SCAN+rVV10 relaxation in VASP, 3 runs (149 atoms): 432 to 6,500 s each on 16 vCPUs (AMD EPYC, Intel Xeon).", "a step, with no result, 2 runs: 416 to 746 s each on 16 vCPUs (AMD EPYC).", "r²SCAN+rVV10 elastic constants in VASP, 3 runs (149 atoms): 677 to 5,447 s each on 16 vCPUs (AMD EPYC, Intel Xeon).", "HSE06 levels in VASP, 2 runs (149 atoms): 464 to 557 s each on 16 vCPUs (AMD EPYC).", "r²SCAN optical spectrum in VASP, 2 runs (149 atoms): 555 to 1,756 s each on 16 vCPUs (AMD EPYC)."]}